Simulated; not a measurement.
{"formula": "Ag8AuF6", "space_group": "P-3", "property": "Bader charges", "method": {"name": "r²SCAN, with Bader's analysis of the density", "program": "our DFT code", "known_error": "In our tests on over 100 crystals, our DFT code's and VASP's mean charges of an element differed by 0.01 e in the median, and by about 0.3 e at most, in perchlorates, where our DFT code's match a calculation with all the electrons."}, "notes": ["Sites are numbered by element in the order of the structure's list, and are given only where an element's atoms differ by 0.05 e or more.", "A Bader charge is not an oxidation state: in a salt it's usually smaller, and in an alloy it also counts how the atoms share the space.", "Our own script averages the atoms' charges, and gives any maximum of the density on a bond between two like atoms of a non-metal or metalloid to those atoms.", "Electrons between the atoms, as in an electride, count as an atom's unless the density has a maximum there.", "The values leave out spin–orbit coupling."], "values": {"mean_charges_e": {"Ag": 0.56, "Au": -0.14, "F": -0.73}, "charges_of_unlike_sites_e": {"Ag1": 0.42, "Ag2": 0.61}, "mean_basin_volumes_Å3": {"Ag": 17.2, "Au": 23.5, "F": 11.9}}, "structure": {"cell": {"a": 6.53, "c": 6.296}, "sites": [["Ag", "2d", "1/3", "2/3", 0.0862], ["Ag", "6g", 0.0925, 0.3805, 0.7418], ["Au", "1a", 0, 0, 0], ["F", "6g", 0.0903, 0.3877, 0.3607]], "relaxed_in": "r²SCAN", "starting_structure": "a calculated one from the Alexandria database"}, "ground_state": {"method": "r²SCAN", "program": "our DFT code", "energy_above_hull_meV_per_atom": 107, "magnetic_order": "none"}, "run_times": {"this_property": ["Our DFT code, r²SCAN single point with Bader charges (15 atoms, 8×8×8 k-mesh): 24 s on 16 vCPUs (Intel Xeon)."]}}